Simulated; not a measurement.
{"formula": "La3Au3Bi4", "space_group": "I-43d", "property": "point defect", "of": {"defect": "Te on Bi's site"}, "method": {"name": "r²SCAN+rVV10 supercell at one k-point, searched from several starting structures in PBEsol, corrected for its size, and set against HSE06's band edges", "program": "VASP 6.6.1, with our DFT code for the band edges and the permittivity, and pydefect 0.10.1 for the correction"}, "notes": ["Charges from +1 to −1 were calculated, in a supercell of 60 atoms whose images lie 10.3 Å apart. There, at one mean-value k-point, away from Γ, VASP relaxed ten defect structures with PBEsol, and then, with r²SCAN+rVV10, the best at each charge that the defect held. A relaxation stops, often at its first step in the second functional, once it is predicted to gain under 4 meV more in the first or 8 meV in the second, and that gain is counted. One that runs out of steps may have up to 50 meV left. The size correction (after Kumagai and Oba) uses a static permittivity of 34.", "Only the nearest neighbours are listed, so longer bonds may be left out.", "The remaining notes are on the crystal's structure and ground state.", "The ground state's band edges weren't searched for again with spin–orbit coupling, so its gap with that may be too wide. The ground state's two gaps alone don't show whether spin–orbit coupling has inverted the bands.", "Without spin–orbit coupling, the gap in r²SCAN+rVV10 of a compound of Pb, Bi or Po can be far wider than the real one, as it is in PbTe and Bi₂Te₃.", "With spin–orbit coupling a gap in r²SCAN+rVV10 is usually too narrow, unless the bands are inverted, so it needn't be nearer the real one than the gap without."], "caution": "Some of these results are doubtful; see the notes after them.", "values": {"host_band_gap_eV": 0.77, "stable_charges": [1, 0], "transition_levels": [{"charges": "+1/0", "above_valence_band_eV": 0.77, "below_conduction_band_eV": 0.0, "kind": "shallow donor"}], "formation_energy_with_fermi_level_at_valence_band_top_eV": {"+1": 0.07, "0": 0.83}, "formation_energy_with_fermi_level_in_mid_gap_eV": 0.45, "growth_for_these_energies": {"favours_the_defect": "most", "chemical_potentials_from_elements_at_0_K_eV": {"Te": -1.42, "Bi": -0.29}, "in_equilibrium_with": ["solid La₁₄Au₅₁ from the Materials Project", "solid La₂Te₃ (structure by analogy)", "solid LaBiTe (structure by analogy)"]}}, "structure": {"cell": {"a": 10.334}, "sites": [["La", "12a", 0.375, 0, 0.25], ["Au", "12b", 0.875, 0, 0.25], ["Bi", "16c", 0.0874, 0.0874, 0.0874]], "relaxed_in": "r²SCAN+rVV10", "starting_structure": "a calculated one from the Materials Project"}, "ground_state": {"method": "r²SCAN+rVV10", "program": "our DFT code", "energy_above_hull_meV_per_atom": 0, "magnetic_order": "none"}, "notes_on_the_results": {"notes": ["Aligned by the mean electrostatic potential, HSE06's valence-band top lies 0.11 eV below r²SCAN+rVV10's, and its conduction-band bottom 0.09 eV above r²SCAN+rVV10's, whose gap is 0.58 eV with the supercell's settings. These values leave out spin–orbit coupling, which narrows the ground state's gap by 0.20 eV. Unless it is said below, a deep level stays put while those edges move, so its depth changes by that edge's shift.", "The level (+1/0) is shallow: no deeper state of its electron was found by a search that began in PBEsol, and a hydrogen-like model with a calculated band mass of 0.21 free-electron masses binds it by under 0.01 eV.", "At a charge of +1, it has 3 Au at 2.91 to 2.96 Å and 6 La at 3.55 to 3.62 Å, where Bi had 3 Au at 2.91 Å and 6 La at 3.53 to 3.62 Å.", "Much of the conduction-band bottom lies on La, whose 4f levels r²SCAN+rVV10 misplaces, so the defect's levels are less sure than usual. At a charge of −1 the extra electrons spread widely from each of the search's usual starting structures that settled in PBEsol, whose conduction band lies too low. So four distorted starting structures were relaxed again at a k-point where that band lies 0.14 eV higher. None gave a settled structure with those electrons localised in the gap. A DX centre isn't ruled out."], "on_the_method": {"known_error": "Twenty donors' levels were 0.15 eV from measured ones on average, but the seven deeper than 0.1 eV were 0.4 off and the worst 1.4; formation energies were 0.5 eV off for Schottky and Frenkel pairs, nearly all in halides, and a like calculation of neutral oxygen vacancies was 0.8 eV off."}}, "run_times": {"this_property": ["Our DFT code, r²SCAN single point, 2 runs (20 atoms): 20 s (3×3×3 k-mesh) and 44 s (5×5×5 k-mesh) on 4 vCPUs (AMD EPYC).", "Our DFT code, r²SCAN single point with band energies, 2 runs (20 atoms, 4×4×4 k-mesh): 18 s (bands at 20 k-points) and 32 s (bands at 28 k-points) on 16 vCPUs (AMD EPYC).", "Our DFT code, r²SCAN single point with band energies (20 atoms, 4×4×4 k-mesh, bands at 12 k-points): 56 s on 4 vCPUs (AMD EPYC).", "Our DFT code, HSE06 single point with band energies (20 atoms, 3×3×3 k-mesh, bands at 3 k-points): 4.8 min on 16 vCPUs (AMD EPYC).", "Our DFT code, r²SCAN single point with band energies (20 atoms, 32 k-points, bands at 4 k-points): 32 s on 4 vCPUs (AMD EPYC).", "Our DFT code, r²SCAN DFPT Γ-point phonons, permittivity and Born charges with their ground state (20 atoms, 5×5×5 k-mesh, further k-points of its own for the field's response): 5.3 min on 16 vCPUs (AMD EPYC).", "pydefect, finite-size charge corrections, 9 runs: 2 s each on 4 vCPUs, summing to 18 s.", "Its runs, timed or not, include those on the perfect crystal, and any on an element, but not those behind its hull of competing phases."]}}